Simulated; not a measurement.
{"formula": "FeCrO2F2", "space_group": "Pmm2", "property": "altermagnetism and spin splitting", "method": {"name": "r²SCAN+U+rVV10 (U = 2.5 eV on Fe and 1 eV on Cr)", "program": "dft", "known_error": "Its classing of a given order agreed with a second analysis for all 137 antiferromagnets in our tests, so it is as sure as the calculated order and structure."}, "notes": ["These values belong to the calculated collinear order, which may well not be the real one, and another order would have others.", "The remaining notes are on the crystal's structure and ground state.", "In our tests on oxides, the gap in r²SCAN with a U missed measured ones by 0.5 eV on average, and was about as often too wide as too narrow.", "r²SCAN+U+rVV10 can choose the wrong magnetic order, or give one to a crystal that really has none."], "structure": {"cell": {"a": 3.029, "b": 3.865, "c": 5.572}, "sites": [["Fe", "1a", 0, 0, 0], ["Cr", "1d", 0.5, 0.5, 0.3198], ["O", "1b", 0, 0.5, 0.0843], ["O", "1c", 0.5, 0, 0.2503], ["F", "1b", 0, 0.5, 0.5402], ["F", "1c", 0.5, 0, 0.7777]], "relaxed_in": "r²SCAN+U+rVV10 (U = 2.5 eV on Fe and 1 eV on Cr)", "starting_structure": "a calculated one from the Open Quantum Materials Database"}, "values": {"is_altermagnet": false, "largest_spin_moment_within_a_sphere_μB": 3.98}, "ground_state": {"method": "r²SCAN+U+rVV10", "program": "dft", "energy_above_hull_meV_per_atom": 64, "magnetic_order": "antiferromagnetic"}, "notes_on_the_results": {"notes": ["In the calculated order, spins are opposed in half of the Cr–Fe pairs at 3.03 Å and in all of the Cr–Cr pairs at 3.87 Å. The real crystal's pattern can be another.", "It isn't an altermagnet, since a translation takes one spin's atoms to the other's, which makes the two spins' bands the same at every k-point. None of the orders that were searched is one."]}}